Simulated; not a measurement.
{"formula": "PbO2", "space_group": "Pbcn", "property": "point defect", "of": {"defect": "Tm on Pb's site"}, "method": {"name": "HSE06 supercell at one k-point, with the atoms held where r²SCAN left them after a search in PBEsol, and corrected for its size, with the 4f electrons of Tm held in the core, as many as Tm³⁺ has", "program": "VASP 6.6.1, with our DFT code for the band gap and the permittivities, and pydefect 0.10.1 for the correction", "known_error": "This sort of defect wasn't checked systematically, but donors' levels deeper than 0.1 eV were 0.3 eV from measured ones on average, and anion vacancies' 0.5 eV; any level at which the 4f shell of Tm gains or loses an electron is missing, and so is any charge that needs one; those tests had no host whose gap r²SCAN closes."}, "notes": ["Charges from +1 to −1 were calculated, in a supercell of 48 atoms whose images lie 9.5 Å apart. There, at one mean-value k-point, away from Γ, VASP relaxed ten defect structures with PBEsol, and then, with r²SCAN, the best at each charge that the defect held. A relaxation stops, often at its first step in the second functional, once it is predicted to gain under 4 meV more in the first or 8 meV in the second, and that gain is counted. One that runs out of steps may have up to 50 meV left. The size correction (after Kumagai and Oba) uses a static permittivity of 18 to 23 by axis, from our DFT code's perturbation theory with r²SCAN. That functional gives this crystal next to no gap, so the permittivity is a rough one, from a coarse k-mesh that avoids the points of high symmetry, and with the response to a field in HSE06.", "The 4f electrons of Tm are held in the core, so any band edge, level or trapping that they would bring is left out.", "The values leave out spin–orbit coupling."], "caution": "Some of these results are doubtful; see the notes after them.", "values": {"host_band_gap_eV": 0.2, "stable_charges": [1, 0], "further_charges_may_be_stable": true, "transition_levels": [{"charges": "+1/0", "above_valence_band_eV": null, "below_conduction_band_eV": null}]}, "structure": {"cell": {"a": 5.044, "b": 5.949, "c": 5.479}, "sites": [["Pb", "4c", 0, 0.179, 0.25], ["O", "8d", 0.2325, 0.0958, 0.5722]], "relaxed_in": "r²SCAN", "starting_structure": "a measured one from the Crystallography Open Database"}, "ground_state": {"method": "r²SCAN", "program": "our DFT code", "energy_above_hull_meV_per_atom": 0, "magnetic_order": "none"}, "notes_on_the_results": {"notes": ["VASP then ran HSE06 on two of the defect's structures and on the perfect cell, with the atoms held. Those are the states that were stable in r²SCAN or might become so, and the hybrid hasn't tested any other charge. The valence-band top is the perfect cell's highest level, moved by r²SCAN's step from its k-point to the true top, and the gap of 0.2 eV is HSE06's by our DFT code.", "As the Fermi level rises through the gap, the defect's charge goes from +1 to 0. (+1/0) isn't settled: at a charge of 0, no state was found that holds its electron, but with a calculated band mass of 3.9 free-electron masses that would be bound too tightly for a hydrogen-like model. It isn't known whether the defect can turn negative.", "Counting from the valence-band top, the study from r²SCAN's energies, in the same gap, has (+1/0) not settled.", "At a charge of +1, it has 6 O at 2.10 to 2.42 Å, where Pb had 6 O at 2.14 to 2.24 Å, and lies 0.3 Å off the site, and one O atom has moved 1.4 Å off its site, and two O have formed a bond of 1.47 Å.", "At a charge of +1, HSE06 leaves a force of 1.0 eV/Å, net of any in the perfect cell, on an atom, so that state might gain up to some tenths of an eV by relaxing.", "These further numbers aren't settled. By HSE06's own states, at +1 and 0, (+1/0) lies 1.30 eV inside the conduction band.", "This Tm has no valence electron left to give once the defect's charge is −1, so at +1 the further holes are on the host's atoms. With so narrow a gap in r²SCAN the bands are far from parabolic, so the band mass is rough, and so is a shallow level's depth. Only the nearest neighbours are listed, so longer bonds may be left out.", "In r²SCAN the crystal's bands meet or nearly do, so its step to the valence-band top is rough.", "Another form of this crystal is 2 meV per atom lower, so this one may be unstable to a distortion that this supercell can't hold.", "The remaining notes are on the crystal's structure and ground state.", "The ground state's bands, in r²SCAN, touch or overlap only slightly, and that functional can close a real gap."]}, "run_times": {"this_property": ["Our DFT code, r²SCAN single point (12 atoms, 54 k-points): 4 s on 4 vCPUs (AMD EPYC 9R45).", "Our DFT code, HSE06 single point with band energies, 3 runs (12 atoms, 108 k-points, bands at 4 k-points): 75 to 94 s each on 16 vCPUs (AMD EPYC), summing to 4.3 min.", "Our DFT code, r²SCAN single point with band energies (12 atoms, 108 k-points, bands at 4 k-points): 5 s on 4 vCPUs (AMD EPYC 9R45).", "Our DFT code, r²SCAN DFPT permittivity and Born charges with their ground state, stopped by an error (12 atoms, 54 k-points): 2.1 min on 16 vCPUs (AMD EPYC).", "Our DFT code, HSE06 DFPT permittivity and Born charges with their ground state (12 atoms, 54 k-points): 6.7 min on 16 vCPUs (Intel Xeon 6975P-C).", "Our DFT code, r²SCAN DFPT Γ-point phonons with their ground state (12 atoms, 54 k-points): 12 min on 16 vCPUs (Intel Xeon).", "pydefect, finite-size charge corrections, 10 runs: 1 to 3 s each on 4 vCPUs (AMD EPYC), summing to 20 s.", "Its runs, timed or not, include those on the perfect crystal, and the semilocal search for the defect's structures."]}}